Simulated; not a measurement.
{"formula": "CuAl2O4", "space_group": "I4_1/amd", "property": "electric field gradients and quadrupole couplings", "method": {"name": "r²SCAN+U (U = 3 eV on Cu)", "program": "dft", "known_error": "In our tests on 74 crystals, none a known magnet or with a U, 83 quadrupole couplings lay typically 10% from the measured ones, but small ones can be far off, and in four salts with nearly degenerate d orbitals Fe's Mössbauer splittings were mostly 1.6 to 3 times too large."}, "notes": ["The gradients are for atoms at rest. Vzz is the tensor's principal value of largest size. A coupling is the size of eQVzz/h, for the isotope's tabulated quadrupole moment Q (Stone, IAEA, INDC(NDS)-0833, 2021).", "The gradients are those of the magnetic state, whose order, uneven filling of the orbitals or slight distortion can give a site a gradient or an asymmetry that the structure's symmetry forbids. Where it makes a site's atoms differ, the largest is given. An NQR line leaves out the hyperfine field of that order, which would split it.", "The remaining notes are on the crystal's structure and ground state.", "In our tests on ten oxides and oxychlorides of divalent Cu, the gap in r²SCAN with a U missed measured ones by 0.4 eV on average, and was from 1.0 too narrow to 0.4 too wide.", "r²SCAN+U can choose the wrong magnetic order, or give one to a crystal that really has none."], "caution": "Some of these results are doubtful; see the notes after them.", "structure": {"origin_choice": 2, "cell": {"a": 5.851, "c": 7.637}, "sites": [["Cu", "4a", 0, 0.75, 0.125], ["Al", "8d", 0, 0, 0.5], ["O", "16h", 0, 0.0377, 0.2534]], "relaxed_in": "r²SCAN+U (U = 3 eV on Cu)", "starting_structure": "a calculated one from the Open Quantum Materials Database"}, "values": {"sites": {"Cu": {"Vzz_1e21_V_per_m2": -25.6, "asymmetry": 0.0, "Vzz_axis": "along c", "isotope": "63Cu", "quadrupole_coupling_size_MHz": 136, "highest_NQR_line_MHz": 68.2}, "Al": {"Vzz_1e21_V_per_m2": 0.91, "asymmetry": 0.98, "isotope": "27Al", "quadrupole_coupling_size_MHz": 3.24, "highest_NQR_line_MHz": 0.86}, "O": {"Vzz_1e21_V_per_m2": 2.39, "asymmetry": 0.64, "isotope": "17O", "quadrupole_coupling_size_MHz": 1.48, "highest_NQR_line_MHz": 0.416}}}, "ground_state": {"method": "r²SCAN+U", "program": "dft", "energy_above_hull_meV_per_atom": 42, "magnetic_order": "antiferromagnetic"}, "notes_on_the_results": {"notes": ["By Löwdin's projections, Cu's d orbitals hold 9.21 electrons, and dxy + dx²−y² − (dxz + dyz)/2 − dz² is −0.74, with z along the axis of Vzz. These counts move charge from anions to cations, so they compare only between sites with like neighbours, and to about 0.03 electron. A positive imbalance makes Vzz more positive, but uneven p orbitals, which aren't counted, often outweigh it.", "Where the asymmetry is near 1, Vzz's sign and axis say little.", "The remaining notes are on the crystal's structure and ground state.", "The electrons with a U may settle in several states, and this is the lowest that a search found in this cell."]}, "run_times": {"this_property": ["r²SCAN+U single point with electric field gradients (28 atoms, 150 k-points, spin-polarised): 23 s on 16 vCPUs (AMD EPYC).", "r²SCAN+U single point (28 atoms, 150 k-points, spin-polarised): 32 s on 16 vCPUs (AMD EPYC).", "Together these used 15 vCPU-minutes."]}}